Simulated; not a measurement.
{"formula": "CsZnScSe3", "space_group": "Cmcm", "property": "relaxed structure and formation energy", "method": {"name": "r²SCAN+rVV10", "program": "dft"}, "notes": ["A learned potential took the relaxation's first steps, and DFT finished it. No distortion of lower symmetry was looked for, except any that an order of spins or orbitals brings, so the crystal may be unstable against one.", "The hull is built from a list of measured and predicted phases of these elements, in the same method. Most of those were relaxed by a learned potential and then loosely by DFT, which in a few left the potential's cell as it was.", "In our tests the cohesive energies of 22 transition metals missed by 0.4 eV per atom on average, and a compound carries its elements' errors in proportion.", "A label such as Se1 counts that element's sites, in the structure's order.", "The formation energy is relative to bcc Cs, hcp Zn, hcp Sc (ferromagnetic in r²SCAN+rVV10, unlike the real metal; the moments lower that metal by about 40 meV per Sc atom) and trigonal Se.", "Our list of phases has no other structure of this formula, so none was compared.", "The gap in r²SCAN+rVV10 is typically 20 to 30% too narrow, by our tests."], "structure": {"cell": {"a": 3.979, "b": 15.824, "c": 10.48}, "sites": [["Cs", "4c", 0, 0.2564, 0.25], ["Zn", "4c", 0, 0.5391, 0.25], ["Sc", "4a", 0, 0, 0], ["Se", "4c", 0, 0.9452, 0.25], ["Se", "8f", 0, 0.3859, 0.5497]], "relaxed_in": "r²SCAN+rVV10", "before_relaxation": {"source": "a calculated one, made by putting other elements into a structure from the Materials Project or the Crystallography Open Database and relaxing it with the learned potential PET-OMat", "space_group": "Cmcm", "cell": {"a": 4.042, "b": 16.267, "c": 10.605}, "sites": [["Cs", "4c", 0, 0.2544, 0.25], ["Zn", "4c", 0, 0.5357, 0.25], ["Sc", "4a", 0, 0, 0], ["Se", "4c", 0, 0.9438, 0.25], ["Se", "8f", 0, 0.3893, 0.5506]]}}, "values": {"formation_energy_eV_per_atom": -1.561, "energy_above_hull_meV_per_atom": 0, "cohesive_energy_eV_per_atom": 4.02, "band_gap_eV": 1.98, "gap_is_direct": false, "least_direct_gap_eV": 2.01, "density_g_per_cm3": 4.83, "volume_Å3_per_atom": 27.49, "magnetic_order": "none", "dimensions_of_bonding": 3, "is_polar": false, "nearest_neighbours_Å": {"Zn–Se": 2.41, "Sc–Se": 2.74, "Cs–Se": 3.59}, "neighbours": {"Cs": "8 Se (2 at 3.59, 4 at 3.67 and 2 at 3.75 Å)", "Zn": "4 Se (2 at 2.41 and 2 at 2.48 Å) [ZnSe₄ tetrahedron, angles 106 to 121°]", "Sc": "6 Se (4 at 2.74 and 2 at 2.76 Å) [ScSe₆ octahedron, angles 87 to 93°]", "Se1": "2 Zn at 2.48 Å (106° apart), 2 Sc at 2.76 Å and 2 Cs at 3.59 Å", "Se2": "1 Zn at 2.41 Å, 2 Sc at 2.74 Å and 3 Cs (2 at 3.67 and 1 at 3.75 Å)"}, "shortest_distances_of_other_pairs_Å": {"Zn–Sc": 3.35, "Cs–Zn": 3.97, "Cs–Cs": 3.98, "Zn–Zn": 3.98, "Sc–Sc": 3.98}, "lowest_mixture_of_other_formulas": [{"formula": "CsSc3Se5", "space_group": "Pnma", "share_of_atoms": 0.5, "formation_energy_eV_per_atom": -1.97, "structure_is_by_analogy": true}, {"formula": "Cs2Zn3Se4", "space_group": "Ibam", "share_of_atoms": 0.5, "formation_energy_eV_per_atom": -1.108, "structure_is_by_analogy": true}], "energy_above_that_mixture_meV_per_atom": -22}, "notes_on_the_results": {"notes": ["Through its 4 Se, Zn shares edges with 4 Sc, and corners with 2 Zn (Zn–Se–Zn 106°). Through its 6 Se, Sc shares edges with 4 Zn and 2 Sc, and corners with 2 Sc (Sc–Se–Sc 143°). That count leaves out Cs.", "The relaxed crystal is itself among the listed phases, one from OQMD.", "No moments survive from a start with parallel spins.", "The band gap is indirect, from Γ to the zone-boundary point k = (0, 1, 0). The least direct gap lies at Γ. Here k is in the reciprocal axes of the conventional cell."], "on_the_method": {"known_error": "On compounds with a large volume per atom in our tests, it missed measured formation enthalpies by 0.06 eV per atom and volumes by 1.7% on average. Its competing phases and elements may have used any of our builds. Put on one zero, their energies agreed within 0.13 meV per atom in nine of ten, but about one magnetic run in fifty ended in another state."}}, "run_times": {"relaxation_and_ground_state": ["The learned potential PET-MAD, first guess at the structure, which DFT may not use (12 atoms): 12 s on 4 vCPUs (Intel Xeon).", "r²SCAN+rVV10 single point, 2 runs (12 atoms): 13 s (48 k-points, spin-polarised) and 19 s (120 k-points) on 4 vCPUs (AMD EPYC).", "r²SCAN+rVV10 relaxation (12 atoms, 48 k-points, 6 steps): 13 s on 16 vCPUs (AMD EPYC).", "r²SCAN+rVV10 single point with band energies (12 atoms, 48 k-points, bands at 66 k-points): 11 s on 16 vCPUs (AMD EPYC).", "r²SCAN+rVV10 single point with band energies (12 atoms, 48 k-points, bands at 25 k-points): 11 s on 4 vCPUs (AMD EPYC).", "Together these used 10 vCPU-minutes."]}}